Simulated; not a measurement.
{"material": "amorphous La₀.₉Sn₀.₁O₁.₅₅ on GaN", "family": "amorphous insulators on GaN and silicon carbide", "design": {"channel": "GaN", "host": "La", "guest": "Sn", "share": 0.1, "nitrogen": 0}, "what": "one cell of amorphous La₀.₉Sn₀.₁O₁.₅₅", "formula": "La32Sn4O56", "method": "Quenched from the melt with the learned potential PET-MAD, which also gave the vibrations, and relaxed with its cell in r²SCAN (our DFT code). The gap with vibrations is from one snapshot, so its difference from the gap at rest is noisy. A gap is at Γ. It passes over one filled level for every 20 anions, and up to as many empty ones that are spread over fewer than ten atoms. The optical permittivity is from r²SCAN in VASP.", "check_against_measurements": {"summary": "Barriers for holes were compared with 18 photoemission values from three groups, mostly of simple oxides on GaN. A change of insulator within one group's values was 0.63 eV off, against 1.03 eV for predicting no change, but among the metal oxides alone it was hardly better than predicting no change. Barriers for electrons failed the same check (1.6 eV off, no better than no change), and oxynitrides, the interface's own dipole and the other properties are unchecked.", "properties": {"barrier for holes": {"bar": "missed, with an error in a change of 0.63 eV, where 0.5 was allowed and predicting no change gives 1.03", "least_change_taken_as_resolved": "0.65 eV"}}, "failed": {"barrier for electrons": "an error in a change of 1.63 eV, against a bar of 0.50 and 1.60 for predicting no change"}}, "known_limit": "Against 12 measured cases on GaN and SiC, ten of this method's conduction edges were within about 0.8 eV, as often high as low. MgO's was about 3 eV too low, and that of an oxide of Al and Ti 1.5 eV too high. So a change in the barrier for electrons between insulators was no better than predicting none.", "caveats": ["By our own rule, a cell is partly crystallised if its cations' strongest Bragg peak is over half a perfect crystal's. Glassy ones have 0.15 to 0.4 of it, and some lie between.", "The hybrid's gaps of these glasses can miss those of real films by about 2 eV either way. Silica's is 9.9 eV against a measured 8.9 (Afanas'ev and Stesmans, 2000), and MgO's barriers on GaN are 2.3 eV for holes and 0.1 for electrons, against a measured 1.2 and 2.8 (Supardan and colleagues, 2019)."], "quench_ps": 14.4, "partly_crystallised": true, "density_g_cm3": 6.341, "optical_permittivity_zz": 4.322, "gap_ev": {"r2scan": 3.32, "hse06": 4.317, "dielectric_dependent_pbe0": 4.889, "dielectric_dependent_pbe0_with_vibrations": 4.455}, "cations": {"La": {"anions_around": 6.594, "median_bond_angstrom": 2.477}, "Sn": {"anions_around": 5.25, "median_bond_angstrom": 2.058}}, "largest_force_left_ev_angstrom": 0.021, "structure_from_learned_potential": {"lattice_angstrom": [[11.518, 0.0, 0.0], [0.0, 11.518, 0.0], [0.0, 0.0, 11.518]], "sites_fractional": [["La", 0.6727, 0.0958, 0.6524], ["Sn", 0.5673, 0.3485, 0.8863], ["La", 0.8892, 0.2291, 0.166], ["La", 0.6235, 0.0448, 0.3355], ["O", 0.7717, 0.4671, 0.7915], ["La", 0.6021, 0.3681, 0.2352], ["La", 0.927, 0.5976, 0.6934], ["La", 0.1393, 0.6736, 0.3486], ["O", 0.5996, 0.4472, 0.0328], ["La", 0.1261, 0.069, 0.9863], ["O", 0.0804, 0.6245, 0.5512], ["O", 0.3266, 0.709, 0.8925], ["La", 0.9659, 0.541, 0.1062], ["Sn", 0.0302, 0.1365, 0.6842], ["O", 0.2012, 0.2532, 0.0625], ["O", 0.5445, 0.714, 0.0181], ["O", 0.6386, 0.9066, 0.5206], ["La", 0.4026, 0.5618, 0.062], ["O", 0.7595, 0.7139, 0.7709], ["O", 0.7747, 0.1164, 0.452], ["La", 0.1294, 0.7094, 0.9413], ["O", 0.5409, 0.5092, 0.8131], ["La", 0.4037, 0.6259, 0.7194], ["O", 0.7749, 0.8879, 0.0134], ["O", 0.6961, 0.1634, 0.1742], ["Sn", 0.4093, 0.2495, 0.4528], ["Sn", 0.6747, 0.7741, 0.6315], ["O", 0.5338, 0.3972, 0.4452], ["La", 0.1333, 0.0739, 0.3346], ["La", 0.1572, 0.8295, 0.6015], ["O", 0.0482, 0.8851, 0.9815], ["La", 0.8102, 0.5793, 0.3692], ["O", 0.864, 0.2093, 0.6618], ["La", 0.432, 0.8968, 0.5281], ["O", 0.0184, 0.8452, 0.3643], ["O", 0.0481, 0.7673, 0.7546], ["La", 0.6676, 0.0571, 0.0043], ["La", 0.9377, 0.8596, 0.1632], ["O", 0.0342, 0.9956, 0.5849], ["La", 0.4495, 0.8766, 0.8995], ["O", 0.0093, 0.5315, 0.3051], ["O", 0.7991, 0.3835, 0.2881], ["O", 0.2698, 0.2158, 0.3116], ["O", 0.6122, 0.5877, 0.2863], ["O", 0.2517, 0.4919, 0.4003], ["O", 0.33, 0.7068, 0.5429], ["O", 0.9658, 0.349, 0.0221], ["O", 0.5062, 0.8558, 0.3281], ["O", 0.7044, 0.2446, 0.9264], ["O", 0.3965, 0.4055, 0.1861], ["La", 0.8928, 0.2845, 0.4634], ["La", 0.4407, 0.5843, 0.3974], ["O", 0.4975, 0.1991, 0.3028], ["La", 0.6406, 0.7745, 0.1876], ["O", 0.8157, 0.6637, 0.1663], ["O", 0.9929, 0.0575, 0.1651], ["O", 0.2901, 0.4579, 0.7278], ["O", 0.0374, 0.433, 0.7557], ["O", 0.8141, 0.7212, 0.531], ["O", 0.0818, 0.711, 0.1488], ["O", 0.9592, 0.0842, 0.8415], ["La", 0.6416, 0.4421, 0.6234], ["O", 0.2377, 0.0261, 0.1662], ["O", 0.5237, 0.8018, 0.7214], ["O", 0.3072, 0.9469, 0.6858], ["O", 0.5674, 0.2765, 0.722], ["O", 0.7871, 0.9315, 0.6814], ["O", 0.512, 0.9717, 0.1037], ["O", 0.191, 0.5171, 0.0329], ["O", 0.4986, 0.1009, 0.5326], ["O", 0.078, 0.243, 0.5524], ["La", 0.3742, 0.1332, 0.7611], ["La", 0.3747, 0.1763, 0.1208], ["O", 0.9286, 0.6339, 0.9292], ["O", 0.0259, 0.2559, 0.3075], ["O", 0.1664, 0.1876, 0.7874], ["La", 0.3474, 0.8697, 0.2156], ["O", 0.8278, 0.4629, 0.5389], ["La", 0.8914, 0.8774, 0.8422], ["La", 0.1661, 0.4333, 0.5781], ["La", 0.1898, 0.3805, 0.2378], ["La", 0.1921, 0.3736, 0.8922], ["O", 0.7695, 0.9021, 0.2851], ["O", 0.5785, 0.6279, 0.5702], ["O", 0.322, 0.0355, 0.9316], ["O", 0.265, 0.9141, 0.3967], ["La", 0.8803, 0.3134, 0.8416], ["O", 0.5553, 0.0389, 0.8242], ["O", 0.4114, 0.2834, 0.9265], ["La", 0.8622, 0.9163, 0.4749], ["La", 0.7082, 0.6083, 0.9318], ["O", 0.3423, 0.6659, 0.228]]}, "structure_after_r2scan": {"lattice_angstrom": [[11.899, -0.121, 0.016], [-0.121, 11.317, 0.119], [0.016, 0.119, 11.312]], "sites_fractional": [["La", 0.6662, 0.1082, 0.6674], ["Sn", 0.6098, 0.3521, 0.8757], ["La", 0.8872, 0.2014, 0.1666], ["La", 0.6426, 0.0599, 0.3299], ["O", 0.7302, 0.449, 0.7683], ["La", 0.628, 0.3818, 0.2061], ["La", 0.9164, 0.6019, 0.6876], ["La", 0.123, 0.6739, 0.3294], ["O", 0.7107, 0.4163, 0.012], ["La", 0.1355, 0.0682, 0.9916], ["O", 0.0733, 0.6325, 0.547], ["O", 0.3098, 0.6898, 0.8879], ["La", 0.9308, 0.5093, 0.1107], ["Sn", 0.0474, 0.1521, 0.6725], ["O", 0.2286, 0.2558, 0.0499], ["O", 0.5319, 0.7278, 0.0324], ["O", 0.6259, 0.936, 0.521], ["La", 0.3848, 0.567, 0.0481], ["O", 0.7639, 0.7246, 0.7708], ["O", 0.8267, 0.1266, 0.3836], ["La", 0.1085, 0.6956, 0.9425], ["O", 0.5236, 0.5083, 0.8893], ["La", 0.4184, 0.5942, 0.722], ["O", 0.7802, 0.9189, 0.0011], ["O", 0.6842, 0.175, 0.1602], ["Sn", 0.4205, 0.2555, 0.4563], ["Sn", 0.6739, 0.7858, 0.631], ["O", 0.419, 0.4144, 0.5253], ["La", 0.1323, 0.0625, 0.342], ["La", 0.1575, 0.8199, 0.6063], ["O", 0.0487, 0.8834, 0.9765], ["La", 0.8145, 0.6016, 0.3686], ["O", 0.8814, 0.2108, 0.64], ["La", 0.4261, 0.8938, 0.5426], ["O", 0.0105, 0.8531, 0.3556], ["O", 0.0302, 0.7661, 0.7547], ["La", 0.6365, 0.0551, 0.9956], ["La", 0.9217, 0.8579, 0.1525], ["O", 0.0464, 0.0025, 0.5788], ["La", 0.4177, 0.8672, 0.8741], ["O", 0.9949, 0.5225, 0.3166], ["O", 0.8146, 0.3855, 0.2612], ["O", 0.3095, 0.2142, 0.3351], ["O", 0.6168, 0.5622, 0.319], ["O", 0.2344, 0.5011, 0.383], ["O", 0.3262, 0.6836, 0.5612], ["O", 0.9749, 0.3212, 0.0142], ["O", 0.4834, 0.7971, 0.3585], ["O", 0.7163, 0.1986, 0.8638], ["O", 0.4195, 0.4053, 0.1813], ["La", 0.921, 0.3088, 0.4453], ["La", 0.4211, 0.594, 0.3906], ["O", 0.579, 0.2605, 0.3973], ["La", 0.6242, 0.7672, 0.208], ["O", 0.7837, 0.6572, 0.1436], ["O", 0.0052, 0.046, 0.1632], ["O", 0.2805, 0.4513, 0.7557], ["O", 0.0273, 0.4271, 0.7324], ["O", 0.8064, 0.7391, 0.5261], ["O", 0.0386, 0.6938, 0.1404], ["O", 0.98, 0.1028, 0.8343], ["La", 0.6361, 0.4334, 0.5777], ["O", 0.2403, 0.0316, 0.1791], ["O", 0.5237, 0.7946, 0.7183], ["O", 0.3068, 0.9184, 0.7091], ["O", 0.5505, 0.2934, 0.7153], ["O", 0.78, 0.9448, 0.6741], ["O", 0.5187, 0.9881, 0.1698], ["O", 0.1776, 0.508, 0.0497], ["O", 0.4367, 0.119, 0.566], ["O", 0.1028, 0.2573, 0.5368], ["La", 0.3836, 0.1607, 0.7779], ["La", 0.3881, 0.1803, 0.1212], ["O", 0.923, 0.5885, 0.9162], ["O", 0.045, 0.2544, 0.2875], ["O", 0.1849, 0.1888, 0.7781], ["La", 0.3519, 0.8746, 0.2253], ["O", 0.8216, 0.4707, 0.523], ["La", 0.8978, 0.9058, 0.8317], ["La", 0.1785, 0.4554, 0.5792], ["La", 0.1932, 0.3793, 0.2293], ["La", 0.1563, 0.3753, 0.8947], ["O", 0.7597, 0.894, 0.2875], ["O", 0.5882, 0.6238, 0.5821], ["O", 0.3382, 0.0401, 0.9516], ["O", 0.2598, 0.906, 0.41], ["La", 0.8764, 0.3151, 0.8318], ["O", 0.5435, 0.0313, 0.8038], ["O", 0.4986, 0.2425, 0.9601], ["La", 0.8713, 0.9357, 0.4727], ["La", 0.7041, 0.6217, 0.9356], ["O", 0.3185, 0.6735, 0.2145]]}, "run_times": ["r²SCAN and HSE06 on the channel's crystal in our DFT code (4 atoms): 11 s on 16 vCPUs (Intel Xeon).", "melt, quench and vibrations of the glass with PET-MAD, 6 runs (92 atoms): 1,355 to 1,589 s each on 4 vCPUs (AMD EPYC).", "r²SCAN relaxation of the glass in our DFT code, 6 runs (92 atoms): 239 to 1,456 s each on 16 vCPUs (Intel Xeon).", "levels of the glass in our DFT code, once with HSE06 and twice with dielectric-dependent PBE0, 6 runs (92 atoms): 382 to 1,175 s each on 16 vCPUs (Intel Xeon).", "melt and quench of the insulator on the channel with PET-MAD, 10 runs (274 atoms): 1,127 to 1,970 s each on 16 vCPUs (AMD EPYC).", "r²SCAN relaxation of the stack in our DFT code, 10 runs (364 atoms): 390 to 1,751 s each on 16 vCPUs (Intel Xeon)."]}